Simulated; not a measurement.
{"formula": "ZnSb2O6", "space_group": "P4_2/mnm", "property": "the gap, split-off energies, and Rashba and valley splittings of an insulator", "method": {"name": "a study of the band edges with spin–orbit coupling, starting from the crystal as relaxed in r²SCAN", "program": "dft", "settings": {"functional": "r2SCAN"}, "run_in": "r²SCAN with spin–orbit coupling", "as_run": ["The DFT code calculated the crystal again in r²SCAN with spin–orbit coupling, self-consistently and with no atom moved."], "in_general": "The DFT code finds the band edges self-consistently with spin–orbit coupling, on the ground state's structure. A Rashba or other linear coefficient is half the slope at which the spins' branches part, from where time reversal joins them. In r²SCAN, split-off energies lie typically 5% under the measurements in Carrier and Wei (arXiv:cond-mat/0403409). One giant Rashba splitting matches Sakano's photoemission (arXiv:1205.3005). The gaps are too narrow. The DFT code gives the levels and spins. Our own scripts take their differences and slopes, and take the crystal field out of a split-off energy by Hopfield's model."}, "notes": ["The DFT code calculated the crystal again in r²SCAN with spin–orbit coupling, self-consistently and with no atom moved.", "The crystal has an inversion, which with time reversal keeps every level twofold, so no band's spins are split."], "structure": {"cell": {"a": 4.682, "c": 9.294}, "sites": [["Zn", "2a", 0, 0, 0], ["Sb", "4e", 0, 0, 0.3322], ["O", "4f", 0.3111, 0.3111, 0], ["O", "8j", 0.3007, 0.3007, 0.3267]], "relaxed_in": "r²SCAN", "starting_structure": "a measured one from the Crystallography Open Database"}, "values": {"band_gap_with_spin–orbit_coupling_in_r²SCAN_in_eV": 1.66, "split-off_energy_of_the_valence_edge_in_r²SCAN_in_eV": null, "spin_splitting_at_the_valence_edge_in_r²SCAN_in_meV": 0, "linear_coefficient_of_the_valence_edge's_spin_splitting_in_r²SCAN_in_eV_Å": 0, "share_of_Rashba's_pattern_in_the_valence_edge's_spins_in_r²SCAN_in_%": 0, "share_of_the_valence_edge's_spins_on_one_axis_in_r²SCAN_in_%": null, "overall_share_of_the_valence_edge's_spins_on_one_axis_in_r²SCAN_in_%": null, "split-off_energy_of_the_conduction_edge_in_r²SCAN_in_eV": null, "spin_splitting_at_the_conduction_edge_in_r²SCAN_in_meV": 0, "linear_coefficient_of_the_conduction_edge's_spin_splitting_in_r²SCAN_in_eV_Å": 0, "share_of_Rashba's_pattern_in_the_conduction_edge's_spins_in_r²SCAN_in_%": 0, "share_of_the_conduction_edge's_spins_on_one_axis_in_r²SCAN_in_%": null, "overall_share_of_the_conduction_edge's_spins_on_one_axis_in_r²SCAN_in_%": null, "valley_splitting_of_the_valence_edge_in_r²SCAN_in_meV": 0}, "notes_on_the_results": {"notes": ["Band gap with the coupling: 1.66 eV, indirect, from a point near k = (0.44, 0, 0) to Γ, against 1.65 eV without it. At the conduction edge's k-point the direct gap is only 15 meV wider. Here k is in the reciprocal axes of the conventional cell.", "Without the coupling, neither edge is a threefold level that lies clear of the other bands, so no split-off energy is given."]}, "run_times": {"this_calculation": ["r²SCAN+SOC single point with band energies (18 atoms, 75 k-points, with a search for the band edges over many further k-points): 7 s on 16 vCPUs (AMD EPYC)."]}}